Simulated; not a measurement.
{"formula": "C16H17N3O3", "space_group": "P-1", "property": "orbital make-up of the electronic states", "method": {"name": "r²SCAN+rVV10, with Löwdin's projections of the states", "program": "our DFT code", "known_error": "In our tests on 61 crystals, our DFT code and VASP agreed within 0.05 eV on a centre and 1 point on a share nine times in ten, but another choice of orbitals often changes a share by 10 to 60% of itself, and typically moves a centre by 0.1 eV, or by 0.3 for an early metal's d and 0.7 for a metal's p."}, "notes": ["Our DFT code projects the states on free atoms' orbitals, made orthogonal by Löwdin's method, and our own script averages over energy, so counts and shares are approximate.", "A shell's centre is the mean energy of the middle 80% of its filled states, over all its element's atoms, and its marks are the means around their 10% and 90% points. Its count includes its share of the bonds, so a formally empty shell has one too.", "Energies are from the valence-band top, and states are counted down to −12 eV. A shell may have gaps between its marks, so its centre is a mean and needn't be a level. Weight in a distant band can pull a mark far out, and the centre too.", "The shares of the highest filled and the lowest empty state are means over any states that are degenerate with them. Those within 0.3 eV can differ, since a flatter band nearby can outweigh that state.", "The rest of the states lies in shells that aren't named, such as most elements' outer s, or in no orbital, as between the atoms.", "The remaining notes are on the crystal's structure and ground state.", "In a crystal of molecules, the gap in r²SCAN+rVV10 was typically 35 to 45% narrower than by G₀W₀ in our tests."], "caution": "Some of these results are doubtful; see the notes after them.", "values": {"filled_shells": {"C 2p": {"electrons_per_atom": 2.9, "centre_eV": -4.34, "lower_mark_eV": -8.8, "upper_mark_eV": -0.6}, "H 1s": {"electrons_per_atom": 0.7, "centre_eV": -5.2, "lower_mark_eV": -9.5, "upper_mark_eV": -2.5}, "O 2p": {"electrons_per_atom": 4.4, "centre_eV": -3.45, "lower_mark_eV": -8.1, "upper_mark_eV": -0.4}, "N 2p": {"electrons_per_atom": 2.7, "centre_eV": -5.31, "lower_mark_eV": -10.2, "upper_mark_eV": -0.6}}, "shares_within_0.3_eV_of_the_valence_band_top_percent": {"C 2p": 43, "O 2p": 37, "N 2p": 17, "H 1s": 2, "the rest": 2}, "shares_within_0.3_eV_of_the_conduction_band_bottom_percent": {"N 2p": 63, "O 2p": 26, "C 2p": 6, "H 1s": 1, "the rest": 3}, "shares_of_the_highest_filled_state_percent": {"O 2p": 62, "N 2p": 26, "C 2p": 9, "H 1s": 2, "the rest": 2}, "shares_of_the_lowest_empty_state_percent": {"N 2p": 64, "O 2p": 25, "C 2p": 6, "H 1s": 1, "the rest": 3}}, "structure": {"cell": {"a": 5.353, "b": 8.374, "c": 16.375, "alpha": 95.36, "beta": 96.63, "gamma": 90.99}, "sites": [["C", "2i", 0.0291, 0.19, 0.0724], ["C", "2i", 0.1128, 0.7647, 0.7935], ["C", "2i", 0.084, 0.1463, 0.2407], ["C", "2i", 0.1396, 0.7416, 0.8768], ["C", "2i", 0.103, 0.1316, 0.3318], ["C", "2i", 0.2245, 0.1002, 0.1059], ["C", "2i", 0.2098, 0.7129, 0.4989], ["C", "2i", 0.2348, 0.2768, 0.7816], ["C", "2i", 0.2533, 0.0788, 0.1898], ["C", "2i", 0.2637, 0.2322, 0.8618], ["C", "2i", 0.3177, 0.5996, 0.4372], ["C", "2i", 0.3615, 0.5992, 0.1068], ["C", "2i", 0.3791, 0.4272, 0.6694], ["C", "2i", 0.3887, 0.556, 0.1872], ["C", "2i", 0.4084, 0.3828, 0.7567], ["C", "2i", 0.4646, 0.2948, 0.9177], ["H", "2i", 0.0573, 0.9362, 0.6517], ["H", "2i", -0.0079, 0.7931, 0.9929], ["H", "2i", 0.0491, 0.7743, 0.4701], ["H", "2i", 0.0764, 0.2295, 0.7382], ["H", "2i", 0.114, 0.2501, 0.3658], ["H", "2i", 0.1437, 0.6414, 0.5445], ["H", "2i", 0.1286, 0.1482, 0.88], ["H", "2i", 0.2465, 0.7127, 0.7544], ["H", "2i", 0.1843, 0.4079, 0.6411], ["H", "2i", 0.2049, 0.5494, 0.0634], ["H", "2i", 0.2911, 0.6688, 0.9011], ["H", "2i", 0.2527, 0.4734, 0.2062], ["H", "2i", 0.3567, 0.0457, 0.0669], ["H", "2i", 0.3483, 0.8039, 0.5283], ["H", "2i", 0.4078, 0.0092, 0.215], ["H", "2i", 0.4365, 0.5516, 0.6655], ["H", "2i", 0.4851, 0.2613, 0.9805], ["O", "2i", 0.2899, 0.4539, 0.4331], ["O", "2i", 0.3038, 0.1033, 0.5854], ["O", "2i", 0.3316, 0.059, 0.3635], ["N", "2i", 0.2922, 0.8972, 0.3542], ["N", "2i", 0.4554, 0.6649, 0.3813], ["N", "2i", 0.4903, 0.832, 0.3854]], "relaxed_in": "r²SCAN+rVV10", "starting_structure": "a measured one from the Crystallography Open Database"}, "ground_state": {"method": "r²SCAN+rVV10", "program": "our DFT code", "energy_above_hull_meV_per_atom": 318, "magnetic_order": "none"}, "notes_on_the_results": {"notes": ["What a shell has below the lowest energy that is counted, as in the 2s bands of N, O and F, is left out, so its count can be short. That limit may run through a band here, so the marks and centres of N 2p may depend on it.", "The remaining notes are on the crystal's structure and ground state.", "Its volume ends 5% smaller than in the measured structure from which it began. The calculation leaves out thermal and zero-point expansion."]}, "run_times": {"this_property": ["Our DFT code, r²SCAN+rVV10 single point with density of states (78 atoms, 45 k-points, 308-point k-mesh for the density of states): 5.0 min on 16 vCPUs (Intel Xeon)."]}}